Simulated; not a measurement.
{"formula": "Sr3Pd2Cu", "space_group": "Pnma", "property": "electric field gradients and quadrupole couplings", "method": {"name": "r²SCAN", "program": "our DFT code", "known_error": "In our tests on 74 crystals, 83 quadrupole couplings of various elements lay typically 10% from the measured ones, and within 25% four times in five, though small ones can be far off."}, "notes": ["The gradients are for atoms at rest. Vzz is the tensor's principal value of largest size. A coupling is the size of eQVzz/h, for the isotope's tabulated quadrupole moment Q (Stone, IAEA, INDC(NDS)-0833, 2021). A site's number counts its element's sites in the structure's order."], "caution": "Some of these results are doubtful; see the notes after them.", "structure": {"cell": {"a": 12.252, "b": 4.384, "c": 12.415}, "sites": [["Sr", "4c", 0.0602, 0.25, 0.1241], ["Sr", "4c", 0.2049, 0.25, 0.8057], ["Sr", "4c", 0.3824, 0.25, 0.0557], ["Pd", "4c", 0.3011, 0.25, 0.486], ["Pd", "4c", 0.4673, 0.25, 0.8159], ["Cu", "4c", 0.1269, 0.25, 0.3689]], "relaxed_in": "r²SCAN", "starting_structure": "a calculated one from the Alexandria database"}, "values": {"sites": {"Sr1": {"Vzz_1e21_V_per_m2": 2.77, "asymmetry": 0.89, "isotope": "87Sr", "quadrupole_coupling_size_MHz": 20.4, "highest_NQR_line_MHz": 3.18}, "Sr2": {"Vzz_1e21_V_per_m2": 3.51, "asymmetry": 0.9, "isotope": "87Sr", "quadrupole_coupling_size_MHz": 25.9, "highest_NQR_line_MHz": 4.01}, "Sr3": {"Vzz_1e21_V_per_m2": 5.64, "asymmetry": 0.37, "isotope": "87Sr", "quadrupole_coupling_size_MHz": 41.6, "highest_NQR_line_MHz": 6.85}, "Pd1": {"Vzz_1e21_V_per_m2": -5.32, "asymmetry": 0.98, "isotope": "105Pd", "quadrupole_coupling_size_MHz": 84.9, "highest_NQR_line_MHz": 22.5}, "Pd2": {"Vzz_1e21_V_per_m2": -5.8, "asymmetry": 0.85, "isotope": "105Pd", "quadrupole_coupling_size_MHz": 92.5, "highest_NQR_line_MHz": 25.1}, "Cu": {"Vzz_1e21_V_per_m2": 5.51, "asymmetry": 0.05, "Vzz_axis": "at 90° to its shortest bond (to Pd)", "isotope": "63Cu", "quadrupole_coupling_size_MHz": 29.3, "highest_NQR_line_MHz": 14.7}}}, "ground_state": {"method": "r²SCAN", "program": "our DFT code", "energy_above_hull_meV_per_atom": 18, "magnetic_order": "none"}, "notes_on_the_results": {"notes": ["Among the atoms of Cu, Vzz lies along 2 different directions.", "By Löwdin's projections, Cu's d orbitals hold 9.77 electrons, and dxy + dx²−y² − (dxz + dyz)/2 − dz² is −0.01, with z along the axis of Vzz. These counts move charge from anions to cations, so they compare only between sites with like neighbours, and to about 0.03 electron. A positive imbalance makes Vzz more positive, but uneven p orbitals, which aren't counted, often outweigh it.", "The gradient at Pd1 and Pd2 is what is left of large parts that cancel. In our repeats of gradients over 0.3 × 10²¹ V/m² that passed our other checks, our DFT code's and VASP's sizes differed by over a quarter at 3 of 36 sites of Pd and 12 of 55 of Pt.", "At Sr1, Sr2, Sr3, Pd1 and Pd2, a coarser mesh of k-points may change the gradient by up to a quarter, or by 0.04 × 10²¹ V/m² where it is small.", "Where the asymmetry is near 1, Vzz's sign and axis say little."]}, "run_times": {"this_property": ["Our DFT code, r²SCAN single point with electric field gradients, 2 runs (24 atoms): 73 s (144 k-points) and 96 s (288 k-points) on 16 vCPUs (Intel Xeon).", "Our DFT code, r²SCAN single point (24 atoms, 144 k-points): 69 s on 16 vCPUs (Intel Xeon).", "Together these used 63 vCPU-minutes."]}}